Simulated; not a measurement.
{"material": "amorphous SiO₂/largely crystalline HfO₂ with an oxide layer of 75% Al and 25% Ga", "family": "dipole layers between amorphous silica and largely crystalline hafnia", "design": {"dopant": "Ga", "codopant": "Al", "share": 75}, "added_cations_1e14_per_cm2": {"Al": 5.44, "Ga": 1.81}, "method": "Learned potentials made this structure. NEP89 quenched the two films, and PET-MAD relaxed them, and then, with every mass set to 25 u, melted the middle of the stack at 5000 K, held it at 3200 K for 4.5 ps, cooled it to 1400 K in 9 ps and then to 100 K, and relaxed it. r²SCAN at 500 eV (PAW, Γ point, dipole correction) then relaxed it for up to 12 steps, towards 0.12 eV/Å. Atoms tagged 0 stayed where the potentials put them, and those tagged 2 moved as one body. The undoped stacks' and crystalline oxides' values were calculated beforehand in the DFT code, with the same PAW files. A threshold shift is the vacuum step of a blank, which is the same stack with a layer of HfO₂, less this stack's.", "check_against_measurements": "This method missed its check: for six elements, differences between mean shifts were 0.32 V off, where 0.25 was allowed and predicting no change gives 0.44. That supports a large change's direction, and not its size. The other quantities are unchecked. Measured with Al alone, in other stacks: +40 mV for each 10¹⁴/cm² (Suarez-Segovia et al., IEEE Electron Device Letters), and +0.12 V for 0.56 nm of its oxide (Zheng et al., IEEE Transactions on Electron Devices, 2022). No measured shift was compared for Ga.", "limits": "There is no silicon channel, gate metal or fixed charge, and the layer was put at the interface by hand. The potentials have no explicit long-range electrostatics. PET-MAD's energies favour large dipoles more than r²SCAN's do, so it probably exaggerates differences between layers. The slab's free faces can set its gap. The melt's height is fixed by an assumed volume for each oxide, which the added thickness mostly repeats.", "note": "This is one small glass. Its step scatters from glass to glass by 0.6 to 1.2 V, depending on the layer, so only the mean of many is a prediction. A state's shares are as the DFT code divides it among the atoms, and another division would give other shares.", "zero_of_the_shifts": "The blank only adds HfO₂ to HfO₂, which should shift nothing, yet its vacuum step lies 0.26 ± 0.05 V from that of the stack with no layer, for an unknown cause. So the zero of these shifts is unsure by about that much, and those from the blank were mostly more negative than the measured ones.", "threshold_shift_of_all_cells_V": {"mean": 0.193, "standard_error": 0.076, "cells": 128, "mean_from_the_stack_with_no_layer": 0.458}, "r2SCAN": {"vacuum_step_hafnia_less_silica_eV": -3.302, "slab_gap_eV": 1.405, "highest_filled_state_shares": {"O": 0.94, "Si": 0.06, "Hf": 0.0, "Al": 0.0, "Ga": 0.0}, "lowest_empty_state_shares": {"O": 0.44, "Si": 0.0, "Hf": 0.56, "Al": 0.0, "Ga": 0.0}, "threshold_shift_V": 2.248, "largest_force_left_eV_per_angstrom": 0.207, "dopants": {"Al": {"effective_coordination_number": 3.7, "oxygen_bond_angstrom": 1.768, "share_of_its_oxygens_on_Si": 0.48, "share_of_its_oxygens_on_Hf": 0.62}, "Ga": {"effective_coordination_number": 4.3, "oxygen_bond_angstrom": 1.89, "share_of_its_oxygens_on_Si": 0.0, "share_of_its_oxygens_on_Hf": 0.89}}, "Si_O_Si_bridges": 42, "oxygens_on_one_Si": 12, "O_O_bonds": 0}, "structure_from_the_learned_potentials": {"cell_angstrom": [10.5, 10.5, 29.0], "elements": "O Si O O O Si Si Si Si O O Si O O Si O O Si O O O Si O O O O O Si Si Si O O O O O Si O Si O Si O O O Si Si O O O Si Si O O Si O Si O O O O O O Si O O Si O O O O O O Si Hf O O Hf O Hf O Hf O O Hf O Hf O O O O O Hf Hf Hf O O Hf O O O Hf O Hf O Hf O O O O Hf Hf Hf Hf O Hf O O O Hf O O O O O Hf O Hf O O O O Hf O O O O Hf O O O O O Hf O O Al Al O Al Al O O Ga O O O O O Al O O O Al Ga O", "tags": "00010110100001111010110111100011010001011100000110011110100001100101011122221121112222111111222122112222111122111222211221212211111221112122221111111111111111111111", "positions_angstrom": [[9.705, 2.914, 5.537], [5.353, 4.503, 6.948], [2.316, 9.972, 6.061], [6.012, 4.12, 10.928], [0.91, 6.389, 7.877], [9.405, 4.544, 16.054], [6.766, 0.973, 12.984], [0.956, 6.766, 6.278], [2.247, 7.248, 11.874], [6.154, 0.969, 8.143], [7.594, 1.298, 5.975], [10.492, 2.656, 8.687], [0.578, 3.699, 7.591], [5.875, 9.055, 8.912], [5.002, 2.857, 11.074], [1.619, 7.224, 10.376], [1.757, 10.133, 10.623], [9.18, 1.547, 6.313], [4.448, 10.403, 10.671], [6.654, 5.392, 6.568], [1.004, 4.119, 12.03], [3.12, 10.041, 11.446], [1.204, 1.643, 9.065], [2.786, 0.549, 12.85], [9.69, 8.814, 12.066], [5.824, 2.004, 12.17], [8.859, 3.646, 12.46], [7.882, 5.614, 7.574], [3.874, 9.891, 6.598], [2.011, 6.292, 9.063], [1.195, 7.256, 13.182], [6.227, 6.547, 9.987], [5.508, 2.968, 6.43], [2.972, 5.814, 12.11], [10.183, 0.298, 5.964], [0.75, 9.684, 6.527], [4.953, 0.424, 5.895], [6.895, 7.923, 9.301], [9.308, 1.839, 7.912], [2.435, 4.461, 11.343], [9.73, 0.06, 10.121], [3.541, 3.332, 11.634], [0.666, 5.363, 5.455], [6.073, 1.426, 6.577], [3.725, 6.947, 6.76], [9.153, 5.271, 6.729], [5.13, 4.514, 8.569], [2.228, 4.823, 9.761], [10.201, 3.144, 11.748], [10.303, 4.247, 6.27], [4.221, 5.457, 6.303], [9.979, 3.187, 10.132], [0.724, 0.12, 9.48], [1.248, 0.431, 16.851], [6.298, 4.979, 9.607], [3.804, 10.355, 8.162], [0.26, 1.663, 12.305], [2.442, 7.147, 5.824], [4.506, 8.368, 6.523], [0.769, 9.697, 8.16], [0.193, 8.203, 6.061], [8.765, 9.702, 11.129], [7.849, 0.241, 12.04], [7.91, 7.113, 8.224], [4.909, 0.551, 9.112], [3.188, 8.543, 12.084], [7.689, 4.542, 8.795], [4.688, 2.082, 9.711], [3.37, 6.848, 8.357], [5.698, 0.017, 13.721], [7.906, 8.61, 10.366], [1.166, 0.968, 13.468], [0.976, 6.552, 23.107], [0.968, 2.55, 21.539], [0.976, 5.075, 21.723], [4.474, 1.298, 23.119], [1.706, 6.036, 18.376], [10.366, 9.303, 16.397], [2.726, 5.402, 23.539], [2.875, 4.563, 17.901], [5.942, 4.542, 13.87], [9.066, 0.288, 16.22], [6.224, 3.961, 22.013], [6.226, 0.15, 23.545], [0.973, 1.295, 23.118], [7.972, 10.329, 21.724], [6.436, 1.209, 19.556], [0.343, 5.239, 15.814], [4.413, 5.777, 18.666], [4.7, 3.417, 17.765], [7.917, 6.976, 15.868], [4.683, 2.157, 19.458], [7.975, 6.551, 23.109], [4.471, 7.799, 21.531], [0.974, 10.33, 21.717], [6.31, 4.85, 18.12], [2.723, 2.592, 23.493], [7.97, 2.552, 21.533], [6.963, 2.392, 16.823], [1.86, 6.335, 15.038], [6.227, 7.841, 23.487], [7.974, 1.3, 23.117], [4.475, 10.326, 21.73], [2.724, 3.96, 22.017], [9.696, 6.869, 19.738], [6.264, 8.912, 19.916], [2.759, 3.613, 19.843], [5.984, 5.85, 16.29], [6.224, 9.213, 22.015], [9.724, 9.216, 22.003], [2.731, 10.121, 18.027], [4.673, 8.362, 15.668], [1.517, 3.007, 17.633], [4.475, 6.546, 23.114], [2.718, 7.844, 23.484], [9.717, 2.596, 23.495], [7.97, 7.801, 21.524], [1.026, 7.473, 19.422], [2.87, 8.681, 19.796], [9.726, 5.406, 23.537], [4.474, 5.075, 21.724], [6.107, 3.808, 19.871], [9.725, 7.847, 23.474], [4.759, 7.64, 19.377], [4.471, 2.548, 21.534], [2.723, 9.212, 22.009], [9.634, 2.898, 16.084], [7.556, 1.994, 14.121], [0.828, 8.968, 18.196], [6.689, 6.63, 18.947], [8.152, 7.98, 19.313], [9.726, 0.152, 23.535], [6.225, 5.4, 23.537], [9.885, 2.231, 19.468], [6.599, 8.303, 15.401], [8.337, 1.086, 19.901], [2.72, 0.15, 23.538], [1.541, 7.969, 15.899], [7.974, 5.079, 21.722], [0.977, 7.801, 21.52], [6.221, 2.592, 23.488], [9.723, 3.963, 22.018], [2.571, 0.977, 19.518], [3.234, 4.936, 15.894], [4.859, 5.292, 14.987], [8.222, 1.73, 15.81], [0.576, 10.069, 14.096], [0.851, 2.073, 16.292], [7.538, 3.897, 13.613], [1.396, 2.023, 14.642], [9.178, 9.738, 19.799], [5.191, 2.011, 16.538], [8.444, 5.001, 14.787], [3.939, 6.853, 14.59], [4.385, 0.86, 17.795], [9.493, 7.961, 14.903], [4.212, 8.506, 17.627], [10.43, 8.514, 13.516], [8.732, 8.121, 17.341], [4.359, 2.168, 14.999], [8.441, 5.166, 17.245], [4.123, 0.666, 14.206], [1.267, 2.332, 19.496], [3.644, 9.955, 15.37]]}, "structure_after_r2SCAN": {"cell_angstrom": [10.5, 10.5, 29.0], "elements": "O Si O O O Si Si Si Si O O Si O O Si O O Si O O O Si O O O O O Si Si Si O O O O O Si O Si O Si O O O Si Si O O O Si Si O O Si O Si O O O O O O Si O O Si O O O O O O Si Hf O O Hf O Hf O Hf O O Hf O Hf O O O O O Hf Hf Hf O O Hf O O O Hf O Hf O Hf O O O O Hf Hf Hf Hf O Hf O O O Hf O O O O O Hf O Hf O O O O Hf O O O O Hf O O O O O Hf O O Al Al O Al Al O O Ga O O O O O Al O O O Al Ga O", "tags": "00010110100001111010110111100011010001011100000110011110100001100101011122221121112222111111222122112222111122111222211221212211111221112122221111111111111111111111", "positions_angstrom": [[9.705, 2.914, 5.537], [5.353, 4.503, 6.948], [2.316, 9.972, 6.061], [6.097, 4.018, 10.899], [0.91, 6.389, 7.877], [9.852, 4.625, 15.744], [6.833, 0.927, 13.001], [0.956, 6.766, 6.278], [2.387, 7.24, 11.804], [6.154, 0.969, 8.143], [7.594, 1.298, 5.975], [10.492, 2.656, 8.687], [0.578, 3.699, 7.591], [5.915, 9.022, 8.924], [5.053, 2.805, 11.072], [1.642, 7.219, 10.375], [1.82, 10.121, 10.587], [9.18, 1.547, 6.313], [4.57, 10.375, 10.638], [6.654, 5.392, 6.568], [1.116, 4.146, 12.025], [3.219, 10.002, 11.339], [1.204, 1.643, 9.065], [2.94, 0.517, 12.727], [9.868, 8.854, 12.01], [5.813, 1.867, 12.17], [9.002, 3.568, 12.427], [7.882, 5.614, 7.574], [3.874, 9.891, 6.598], [2.011, 6.292, 9.063], [1.41, 7.296, 13.128], [6.253, 6.509, 10.024], [5.508, 2.968, 6.43], [3.13, 5.821, 12.07], [10.183, 0.298, 5.964], [0.75, 9.684, 6.527], [4.953, 0.424, 5.895], [6.915, 7.897, 9.322], [9.308, 1.839, 7.912], [2.544, 4.466, 11.328], [9.75, 0.077, 10.122], [3.618, 3.321, 11.669], [0.666, 5.363, 5.455], [6.073, 1.426, 6.577], [3.725, 6.947, 6.76], [9.153, 5.271, 6.729], [5.13, 4.514, 8.569], [2.282, 4.827, 9.76], [10.347, 3.164, 11.698], [10.303, 4.247, 6.27], [4.221, 5.457, 6.303], [10.036, 3.238, 10.116], [0.744, 0.119, 9.469], [1.567, 0.648, 16.716], [6.309, 4.952, 9.607], [3.804, 10.355, 8.162], [0.413, 1.689, 12.249], [2.442, 7.147, 5.824], [4.506, 8.368, 6.523], [0.769, 9.697, 8.16], [0.193, 8.203, 6.061], [8.829, 9.651, 11.112], [7.875, 0.129, 12.081], [7.91, 7.113, 8.224], [4.909, 0.551, 9.112], [3.35, 8.519, 11.979], [7.689, 4.542, 8.795], [4.64, 2.07, 9.717], [3.37, 6.848, 8.357], [5.702, -0.013, 13.812], [7.959, 8.525, 10.42], [1.382, 0.995, 13.326], [1.682, 6.541, 22.786], [1.674, 2.539, 21.218], [1.682, 5.064, 21.402], [5.18, 1.287, 22.798], [2.332, 6.284, 17.774], [10.758, 9.482, 16.251], [3.432, 5.39, 23.218], [3.488, 4.71, 17.669], [6.194, 4.666, 13.642], [9.326, 0.434, 16.305], [6.93, 3.95, 21.692], [6.932, 0.139, 23.224], [1.678, 1.284, 22.798], [8.678, 10.318, 21.404], [7.134, 1.227, 19.239], [0.776, 5.314, 15.474], [5.008, 5.872, 18.495], [5.222, 3.514, 17.521], [8.315, 7.086, 15.825], [5.368, 2.156, 19.127], [8.68, 6.54, 22.788], [5.177, 7.788, 21.21], [1.68, 10.319, 21.396], [6.939, 4.819, 17.777], [3.429, 2.581, 23.172], [8.675, 2.54, 21.212], [7.456, 2.82, 16.58], [2.292, 6.505, 14.956], [6.933, 7.83, 23.166], [8.679, 1.289, 22.796], [5.181, 10.315, 21.409], [3.43, 3.949, 21.696], [10.425, 6.863, 19.419], [6.962, 8.925, 19.62], [3.351, 3.724, 19.56], [6.494, 5.828, 16.037], [6.93, 9.202, 21.694], [10.429, 9.205, 21.682], [3.294, 10.252, 17.535], [5.165, 8.811, 15.194], [2.061, 3.206, 17.348], [5.181, 6.535, 22.793], [3.424, 7.833, 23.163], [10.422, 2.585, 23.174], [8.676, 7.79, 21.203], [1.718, 7.569, 19.063], [3.551, 8.713, 19.485], [10.431, 5.395, 23.216], [5.179, 5.064, 21.403], [6.778, 3.826, 19.557], [10.43, 7.836, 23.153], [5.399, 7.778, 18.945], [5.177, 2.536, 21.213], [3.429, 9.201, 21.688], [10.106, 2.972, 15.738], [7.673, 1.93, 14.088], [1.484, 9.094, 17.919], [7.336, 6.759, 18.349], [8.813, 7.925, 19.078], [10.431, 0.141, 23.214], [6.93, 5.389, 23.216], [10.558, 2.249, 19.193], [7.056, 8.457, 15.355], [9.034, 1.046, 19.546], [3.426, 0.138, 23.217], [1.826, 8.201, 15.601], [8.68, 5.068, 21.401], [1.682, 7.79, 21.2], [6.927, 2.581, 23.167], [10.428, 3.952, 21.697], [3.286, 1.106, 19.09], [3.724, 5.081, 15.652], [5.263, 5.523, 14.794], [8.621, 1.86, 15.672], [0.733, 10.166, 14.022], [1.318, 2.257, 16.075], [7.754, 4.015, 13.512], [1.939, 2.007, 14.445], [9.892, 9.699, 19.52], [5.717, 2.218, 16.217], [8.781, 5.084, 14.591], [4.411, 7.136, 14.453], [5.132, 0.928, 17.435], [9.762, 8.046, 14.79], [4.782, 8.64, 17.194], [10.668, 8.556, 13.422], [9.332, 8.243, 17.175], [4.718, 2.407, 14.792], [9.014, 5.188, 17.041], [4.099, 0.951, 14.157], [1.931, 2.395, 19.155], [3.751, 10.283, 15.442]]}, "run_times": ["melt and quench of 2 cells with the learned potential PET-MAD, 64 runs (164 atoms): 2,020 to 6,448 s each on 4 vCPUs (AMD EPYC, Intel Xeon).", "r²SCAN relaxation, 128 runs (164 atoms): 102 to 666 s each on 16 vCPUs (AMD EPYC, Intel Xeon).", "HSE06 single point, 4 runs (164 atoms): 408 to 1,128 s each on 16 vCPUs (AMD EPYC, Intel Xeon)."]}